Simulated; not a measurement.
{"formula": "Ca3YAl8", "space_group": "P3m1", "property": "orbital make-up of the electronic states", "method": {"name": "r²SCAN, with Löwdin's projections of the states", "program": "our DFT code", "known_error": "In our tests on 61 crystals, our DFT code and VASP agreed within 0.05 eV on a centre and 1 point on a share nine times in ten, but another choice of orbitals often changes a share by 10 to 60% of itself, and typically moves a centre by 0.1 eV, or by 0.3 for an early metal's d and 0.7 for a metal's p."}, "notes": ["Our DFT code projects the states on free atoms' orbitals, made orthogonal by Löwdin's method, and our own script averages over energy, so counts and shares are approximate.", "A shell's centre is the mean energy of the middle 80% of its filled states, over all its element's atoms, and its marks are the means around their 10% and 90% points. Its count includes its share of the bonds, so a formally empty shell has one too.", "Energies are from the Fermi level, and states are counted down to −17 eV. A shell may have gaps between its marks, so its centre is a mean and needn't be a level. Weight in a distant band can pull a mark far out, and the centre too.", "Densities of states are of both spins, and are converged to about 5%, except beside narrow peaks and in dips. Those at the Fermi level are averaged over about 0.1 eV, so beside a steep edge they take in its tail.", "The rest of the states lies in shells that aren't named, such as most elements' outer s, or in no orbital, as between the atoms. Most metals' empty p shells aren't projected on, so their neighbours' counts and shares take in part of that weight.", "The empty d shell of Ca is projected on for the shares, and not for the counts.", "The d shells of Ca and Y are wide enough to take in part of the neighbours' states, so their weight in the filled states and at the Fermi level can be too high."], "caution": "The crystal's structure or ground state is in some doubt; see the notes after the results.", "values": {"filled_shells": {"Y 4d": {"electrons_per_atom": 2.3, "centre_eV": -1.86, "lower_mark_eV": -5.3, "upper_mark_eV": -0.3}, "Al 3p": {"electrons_per_atom": 2.5, "centre_eV": -2.91, "lower_mark_eV": -6.8, "upper_mark_eV": -0.6}}, "states_at_the_fermi_level_per_eV_per_atom": 0.5, "mean_states_per_eV_per_atom_in_ranges_from_the_fermi_level": {"−1.5 to 0 eV": 0.47, "−0.3 to 0 eV": 0.49, "0 to 0.3 eV": 0.48, "0 to 1.5 eV": 0.4}, "shares_at_the_fermi_level_percent": {"Al 3p": 45, "Ca 3d": 24, "Y 4d": 15, "the rest": 16}, "states_at_the_fermi_level_per_eV_per_atom_of_its_element": {"Ca 3d": 0.47, "Y 4d": 0.9, "Al 3p": 0.34}}, "structure": {"cell": {"a": 5.607, "c": 9.226}, "sites": [["Ca", "1a", 0, 0, 0], ["Ca", "1a", 0, 0, 0.3658], ["Ca", "1b", "1/3", "2/3", 0.4977], ["Y", "1b", "1/3", "2/3", 0.8642], ["Al", "1c", "2/3", "1/3", 0.431], ["Al", "1c", "2/3", "1/3", 0.9325], ["Al", "3d", 0.4969, 0.5031, 0.1792], ["Al", "3d", 0.8356, 0.1644, 0.686]], "relaxed_in": "r²SCAN", "starting_structure": "a calculated one from the Alexandria database"}, "ground_state": {"method": "r²SCAN", "program": "our DFT code", "energy_above_hull_meV_per_atom": 25, "magnetic_order": "none"}, "notes_on_the_results": {"notes": ["Within 1.5 eV of the Fermi level the density of states, per eV and atom and averaged over about 0.1 eV, is highest (0.55) at +0.35 eV. Within 1.5 eV of the Fermi level it is lowest (0.28) at +1.05 eV.", "The remaining notes are on the crystal's structure and ground state.", "Another structure of this formula, one built by analogy with a form of Ca₃GdAl₈, in space group R3m, lies 17 meV per atom below the crystal."]}, "run_times": {"this_property": ["Our DFT code, r²SCAN single point with density of states, 2 runs (12 atoms, 256 k-points, 1,372-point k-mesh for the density of states): 17 to 54 s each on 16 vCPUs.", "Of these, the runs added for the analysis of the shells (methods run: r²SCAN) used 14 vCPU-minutes.", "Of these, the runs added for the analysis of the Fermi level (methods run: r²SCAN) used 4.5 vCPU-minutes.", "A calculation may also rest on runs that weren't added for it."]}}